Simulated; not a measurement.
{"formula": "TiNbAl2", "space_group": "P4/mmm", "property": "electric field gradients and quadrupole couplings", "method": {"name": "r²SCAN", "program": "dft", "known_error": "In our tests on 74 crystals, 83 quadrupole couplings of various elements lay typically 10% from the measured ones, and within 25% four times in five, though small ones can be far off."}, "notes": ["The gradients are for atoms at rest. Vzz is the tensor's principal value of largest size. A coupling is the size of eQVzz/h, for the isotope's tabulated quadrupole moment Q (Stone, IAEA, INDC(NDS)-0833, 2021)."], "caution": "Some of these results are doubtful; see the notes after them.", "structure": {"cell": {"a": 3.984, "c": 4.102}, "sites": [["Ti", "1a", 0, 0, 0], ["Nb", "1c", 0.5, 0.5, 0], ["Al", "2e", 0, 0.5, 0.5]], "relaxed_in": "r²SCAN", "starting_structure": "a calculated one from the Alexandria database"}, "values": {"sites": {"Ti": {"Vzz_1e21_V_per_m2": 3.39, "asymmetry": 0.0, "isotope": "49Ti", "quadrupole_coupling_size_MHz": 20.2, "highest_NQR_line_MHz": 4.34}, "Nb": {"Vzz_1e21_V_per_m2": 4.19, "asymmetry": 0.0, "isotope": "93Nb", "quadrupole_coupling_size_MHz": 32.4, "highest_NQR_line_MHz": 5.4}, "Al": {"Vzz_1e21_V_per_m2": -2.6, "asymmetry": 0.18, "Vzz_axis": "along c", "isotope": "27Al", "quadrupole_coupling_size_MHz": 9.23, "highest_NQR_line_MHz": 2.75}}}, "ground_state": {"method": "r²SCAN", "program": "dft", "energy_above_hull_meV_per_atom": 0, "magnetic_order": "none"}, "notes_on_the_results": {"notes": ["By Löwdin's projections, Al's p orbital along the axis of Vzz holds 0.93 electrons, and the two across it 0.73 each on average. These counts move charge from anions to cations, so they compare only between sites with like neighbours, and to about 0.03 electron. In our tests such counts followed large changes of a gradient, but not always those of about 10%.", "At Ti and Nb, a coarser mesh of k-points may change the gradient by up to a quarter, or by 0.04 × 10²¹ V/m² where it is small."]}, "run_times": {"this_property": ["r²SCAN single point with electric field gradients (4 atoms, 14,896 k-points): 11 s on 16 vCPUs (AMD EPYC).", "r²SCAN single point with electric field gradients (4 atoms, 5,850 k-points): 16 s on 4 vCPUs (AMD EPYC).", "r²SCAN single point (4 atoms, 3,168 k-points): 15 s on 4 vCPUs (AMD EPYC).", "Together these used 5.0 vCPU-minutes."]}}